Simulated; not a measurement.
{"formula": "CaScSi3O8(OH)", "space_group": "P-1", "property": "band gap", "method": {"name": "HSE06, without phonons or spin–orbit coupling, but for the values that name the coupling", "program": "dft"}, "structure": {"cell": {"a": 6.775, "b": 7.081, "c": 7.476, "alpha": 104.43, "beta": 93.29, "gamma": 92.39}, "sites": [["Ca", "2i", 0.1598, 0.0867, 0.3315], ["Sc", "2i", 0.146, 0.5953, 0.359], ["H", "2i", 0.4707, 0.8372, 0.3057], ["Si", "2i", 0.1318, 0.2601, 0.9566], ["Si", "2i", 0.3232, 0.9119, 0.7442], ["Si", "2i", 0.358, 0.4781, 0.7227], ["O", "2i", 0.0629, 0.7604, 0.1828], ["O", "2i", 0.1008, 0.3274, 0.1742], ["O", "2i", 0.1654, 0.8745, 0.5656], ["O", "2i", 0.1712, 0.4214, 0.5641], ["O", "2i", 0.2171, 0.0391, 0.9227], ["O", "2i", 0.2969, 0.4048, 0.9023], ["O", "2i", 0.3991, 0.7138, 0.7861], ["O", "2i", 0.4461, 0.628, 0.3513], ["O", "2i", 0.4733, 0.9734, 0.2886]], "relaxed_in": "r²SCAN", "starting_structure": "a calculated one from the Materials Project"}, "values": {"band_gap_eV": 7.19, "gap_type": "direct", "valence_top_at": "Γ", "conduction_bottom_at": "Γ", "least_direct_gap_eV": 7.19, "band_gap_with_spin_orbit_eV": 7.19}, "ground_state": {"method": "r²SCAN", "program": "dft", "energy_above_hull_meV_per_atom": 0, "band_gap_eV": 5.85, "magnetic_order": "none"}, "notes_on_the_results": {"notes": ["Spin–orbit coupling doesn't change the gap in r²SCAN on this structure, and so is taken not to change HSE06's."], "on_the_method": {"known_error": "In our tests on 19 crystals other than halides to which it gave over 6 eV, HSE06 missed the measured gap, mostly an edge of absorption, by 0.65 eV on average, and was usually too narrow."}}, "run_times": {"this_property": ["HSE06 single point with band energies (30 atoms, 3×3×3 k-mesh, bands at 8 k-points): 55 s on 16 vCPUs (AMD EPYC).", "r²SCAN+SOC single point with band energies (30 atoms, 36 k-points, with a search for the band edges over many further k-points): 28 s on 16 vCPUs (AMD EPYC).", "Together these used 22 vCPU-minutes.", "Of these, the runs added for a study of the band edges with spin–orbit coupling (methods run: r²SCAN+SOC) used 7.5 vCPU-minutes.", "A calculation may also rest on runs that weren't added for it."]}}